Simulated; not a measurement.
{"formula": "Na2PbRh2O6", "space_group": "C2/m", "property": "band gap", "method": {"name": "HSE06, without phonons or spin–orbit coupling, but for the values that name the coupling", "program": "dft", "known_error": "In our tests on 13 compounds of Ru, Rh or Os without moments, to which it gave under 2.3 eV, HSE06's gap was always wider than the measured one, by 0.35 eV on average."}, "notes": ["The change that spin–orbit coupling makes to the gap is from HSE06 made self-consistent with it.", "Coordinates of k are in the reciprocal axes of the conventional cell."], "values": {"band_gap_eV": 2.27, "gap_type": "indirect", "valence_top_at": "zone-boundary point k = (0, 1, 0)", "conduction_bottom_at": "Γ", "least_direct_gap_eV": 2.68, "least_direct_gap_at": "Γ", "band_gap_with_spin_orbit_eV": 2.25, "least_direct_gap_with_spin_orbit_eV": 2.66}, "structure": {"cell": {"a": 5.433, "b": 9.624, "c": 5.722, "beta": 110.06}, "sites": [["Na", "4g", 0, 0.1704, 0], ["Pb", "2c", 0, 0, 0.5], ["Rh", "4h", 0, 0.3339, 0.5], ["O", "4i", 0.2811, 0, 0.3005], ["O", "8j", 0.2425, 0.181, 0.6952]], "relaxed_in": "r²SCAN", "starting_structure": "a calculated one from the Alexandria database"}, "ground_state": {"method": "r²SCAN", "program": "dft", "energy_above_hull_meV_per_atom": 31, "band_gap_eV": 1.28, "band_gap_with_spin_orbit_eV": 1.24, "magnetic_order": "none"}, "run_times": {"this_property": ["HSE06 single point with band energies, 2 runs (11 atoms): 14 s (5×5×5 k-mesh, bands at 7 k-points) and 17 s (3×3×3 k-mesh, bands at 1 k-point) on 16 vCPUs (AMD EPYC).", "HSE06+SOC single point with band energies (11 atoms, 3×3×3 k-mesh, bands at 1 k-point): 32 s on 16 vCPUs (AMD EPYC).", "Together these used 17 vCPU-minutes."]}}